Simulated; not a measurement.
{"formula": "Mg2AsN3", "space_group": "Cmc2_1", "property": "point defect", "of": {"defect": "Mg on As's site"}, "method": {"name": "HSE06 supercell at one k-point, with the atoms held where r²SCAN left them after a search in PBEsol, and corrected for its size", "program": "VASP 6.6.1, with our DFT code for the band gap and the permittivities, and pydefect 0.10.1 for the correction", "known_error": "This sort of defect wasn't checked systematically, but donors' levels deeper than 0.1 eV were 0.3 eV from measured ones on average, and anion vacancies' 0.5 eV; it binds localised holes less deeply than our study in r²SCAN, by up to 2 eV in the widest gaps."}, "notes": ["Charges from +3 to −3 were calculated, in a supercell of 72 atoms whose images lie 9.9 Å apart. There, at one mean-value k-point, away from Γ, VASP relaxed 29 defect structures with PBEsol, and then, with r²SCAN, the best at each charge that the defect held. A relaxation stops, often at its first step in the second functional, once it is predicted to gain under 4 meV more in the first or 8 meV in the second, and that gain is counted. One that runs out of steps may have up to 50 meV left. The size correction (after Kumagai and Oba) uses a static permittivity of 7.6 to 10.5 by axis.", "Each charge's spin was chosen at a k-point that splits degenerate levels, and in PBEsol unless another came close there, so a higher one may be the true one. Only the nearest neighbours are listed, so longer bonds may be left out.", "The remaining notes are on the crystal's structure and ground state.", "The gap in r²SCAN is typically 20 to 30% too narrow, by our tests."], "caution": "Some of these results are doubtful; see the notes after them.", "structure": {"cell": {"a": 9.93, "b": 5.745, "c": 5.036}, "sites": [["Mg", "8b", 0.1661, 0.163, 0], ["As", "4a", 0, 0.3334, 0.5005], ["N", "4a", 0, 0.3675, 0.8674], ["N", "8b", 0.1494, 0.1884, 0.4138]], "relaxed_in": "r²SCAN", "starting_structure": "a calculated one, made by putting other elements into a structure from the Materials Project or the Crystallography Open Database and relaxing it with the learned potential PET-OMat"}, "values": {"host_band_gap_eV": 4.1, "stable_charges": null, "transition_levels": [{"charges": "+1/0", "above_valence_band_eV": null, "below_conduction_band_eV": null}, {"charges": "0/-2", "above_valence_band_eV": null, "below_conduction_band_eV": null}, {"charges": "-2/-3", "above_valence_band_eV": 2.81, "below_conduction_band_eV": 1.29}]}, "ground_state": {"method": "r²SCAN", "program": "our DFT code", "energy_above_hull_meV_per_atom": 0, "magnetic_order": "none"}, "notes_on_the_results": {"notes": ["VASP then ran HSE06 on five of the defect's structures and on the perfect cell, with the atoms held. Those are the states that were stable in r²SCAN or might become so, and the hybrid hasn't tested any other charge. The valence-band top is the perfect cell's highest level, moved by r²SCAN's step from its k-point to the true top, and the gap of 4.1 eV is HSE06's by our DFT code.", "As the Fermi level rises through the gap, the defect's charge seems to go from +1 to 0, then −2, then −3. (+1/0) isn't settled, and came out 1.84 eV above the valence-band top and 2.26 eV below the conduction-band bottom. (0/−2) isn't settled: at a charge of −1, a further hole may well be held like the one before it, but this method can't show by how much. Whatever that state's energy, the charges 0 and −2 cross 1.94 eV above the valence-band top and 2.16 eV below the conduction-band bottom. The charge of 0 may not be stable at all, since the state at a charge of −1 may lie lower. (−2/−3) lies 2.81 eV above the valence-band top and 1.29 eV below the conduction-band bottom.", "Counting from the valence-band top, the study from r²SCAN's energies, in the same gap, has (+1/−2) unsettled at 1.74 eV; (−2/−3) at 3.06 eV. That study's energy at a charge of −2 isn't plain r²SCAN's, whose self-interaction tends to spread a carrier. The trapped hole's energy is taken from its orbital, as calculated in the same structure without that carrier. Not all of that study's levels are settled.", "At a charge of −3, it has 4 N at 1.95 to 2.03 Å, where As had 4 N at 1.76 to 1.86 Å. At a charge of −2, with one unpaired electron and 85% of the atoms' spin on two N, it has 4 N at 1.98 to 2.02 Å, where As had 4 N at 1.76 to 1.86 Å. At a charge of 0, with one unpaired electron and 90% of the atoms' spin on two N, it has 4 N at 1.92 to 2.02 Å, where As had 4 N at 1.76 to 1.86 Å, and lies 0.3 Å off the site, and one N atom has moved 1.7 Å off its site, and two N have formed a bond of 1.39 Å. At a charge of +1, with two unpaired electrons and 86% of the atoms' spin on two N, it has 4 N at 1.90 to 2.04 Å, where As had 4 N at 1.76 to 1.86 Å, and lies 0.4 Å off the site, and 2 N atoms have moved 1.0 Å off their sites, and two N have formed a bond of 1.31 Å.", "At a charge of +1, HSE06 leaves a force of 1.0 eV/Å, net of any in the perfect cell, on an atom, so that state might gain up to some tenths of an eV by relaxing. With self-interaction taken out, the study in r²SCAN traps a hole 3.06 eV from the valence-band top, at a charge of −2. Methods can differ by half an eV or more on such a carrier, even on one structure.", "HSE06 often makes so wide a gap too narrow, by a few tenths of an eV or, in the widest, by over 2 eV, so levels may lie further from one edge or both than is given, and one just inside the true gap may be missed."]}, "run_times": {"this_property": ["Our DFT code, r²SCAN single point (12 atoms, 72 k-points): 6 s on 4 vCPUs (Intel Xeon 6975P-C).", "Our DFT code, HSE06 single point with band energies (12 atoms, 36 k-points, bands at 3 k-points): 38 s on 16 vCPUs (Intel Xeon).", "Our DFT code, r²SCAN single point with band energies (12 atoms, 126 k-points, bands at 4 k-points): 8 s on 4 vCPUs (AMD EPYC 9R14).", "Our DFT code, r²SCAN DFPT Γ-point phonons, permittivity and Born charges with their ground state (12 atoms, 72 k-points, further k-points of its own for the field's response): 28 s on 16 vCPUs (AMD EPYC).", "pydefect, finite-size charge corrections, 39 runs: 2 to 3 s each on 4 vCPUs, summing to 85 s.", "Its runs, timed or not, include those on the perfect crystal, and the semilocal search for the defect's structures."]}}